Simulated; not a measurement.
{"material": "amorphous Sn₃₉In₃₈Hf₂₃ oxide", "family": "amorphous oxide semiconductors", "design": {"base": "In", "second": "Sn", "second_percent": 39, "third": "Hf", "third_percent": 23, "fourth": null, "fourth_percent": 0}, "nominal_atomic_percent": {"Hf": 8.19, "In": 13.52, "O": 64.41, "Sn": 13.88}, "method": "One cell of this glass, which learned potentials quenched from the melt and DFT then relaxed. One cell's values scatter about the glass's. Springs kept the hot anions from pairing. So fast a quench leaves more disorder than a real glass has, and the composition may really crystallise or unmix. VASP then calculated the cells in r²SCAN+rVV10 at one k-point, without spin. A cell counts as relaxed if no force is over 0.15 eV/Å. A learned potential proposes how the ions follow a strain or a field, and directions in which it slides are pinned. That can leave one cell's modulus a fifth too high. The moduli are Voigt's averages, an upper bound. Neighbours are counted within 1.32 times the cation's usual distance to its three nearest anions, and their means are over the cations. The mean bond length averages each kind of bond's median. The formation energy is from the elements' crystals and molecules, whose runs had their own cutoff and k-meshes, with no correction. The electrons' responses are plain r²SCAN's. The spectrum is of independent electrons on a finer mesh, with the empty bands raised by HSE06's shift. Tauc's line is fitted where α is 30,000 to 200,000 per cm, and no gap is given where it ends well below the cells' lowest transitions. The index is at 633 nm, from ε∞ in a finite field, with that spectrum's dispersion.", "check_against_measurements": {"summary": "Against measurements on dense films and bulk glasses of oxides and oxynitrides, this method's mean error, and its root-mean-square error in a change, were: density 1% low and 5% (45 cases); Young's modulus 18% low and 21% (29 cases); index 1% high and 3% (34 cases); dielectric constant κ 3% low and 37% (76 cases); Tauc gap 13% low and 23% (31 cases, and 1 with no value). Over amorphous materials of all sorts, they were 1% high and 2% for 50 bond lengths, and 1% high and 13% for 53 coordination numbers. No formation energy or thermal conductivity was compared.", "properties": {"density": {"bar": "met", "least_change_taken_as_resolved": "12%"}, "Young's modulus": {"bar": "missed, with an error in a change of 21% (23% among films), against a bar of 11% and 64% for predicting no change", "least_change_taken_as_resolved": "26%"}, "refractive index": {"bar": "missed, with an error in a change of 4.1% among films, against a bar of 3.5% and 19% for predicting no change", "least_change_taken_as_resolved": "7%"}, "dielectric constant κ": {"bar": "missed, with an error in a change of 37% (45% among films), against a bar of 15% and 90% for predicting no change", "least_change_taken_as_resolved": "57%"}, "mean bond length": {"bar": "missed, with an error in a change of 2.7% among films, against a bar of 2% and 22% for predicting no change", "least_change_taken_as_resolved": "4%"}, "mean coordination number": {"bar": "missed, with an error in a change of 13% (15% among films), against a bar of 10% and 69% for predicting no change", "least_change_taken_as_resolved": "17%"}}}, "atoms_in_the_cell": {"Hf": 8, "In": 14, "O": 65, "Sn": 14}, "density_g_per_cm3": 7.243, "youngs_modulus_gpa": 124.461, "mean_coordination": 5.778, "mean_bond_length_angstrom": 2.103, "formation_energy_ev_per_atom": -2.22, "bulk_modulus_gpa": 120.841, "shear_modulus_gpa": 46.848, "failures": [], "structure_from_the_learned_potential": {"cubic_cell_side_angstrom": 10.966, "positions_angstrom": {"Hf": [[0.016, 9.115, 9.334], [10.695, 1.248, 8.051], [8.496, 6.532, 10.749], [6.164, 8.905, 10.401], [10.2, 9.812, 2.74], [8.712, 5.013, 5.087], [5.272, 5.627, 6.34], [3.173, 7.471, 3.832]], "In": [[5.584, 4.341, 3.723], [7.683, 0.335, 8.454], [2.598, 10.269, 1.186], [3.07, 10.446, 8.957], [8.454, 2.066, 5.077], [7.985, 3.849, 8.521], [8.189, 10.109, 5.115], [8.017, 3.925, 1.635], [3.171, 7.48, 0.166], [10.452, 7.724, 5.746], [5.214, 1.877, 6.739], [7.855, 0.658, 1.585], [1.681, 10.026, 5.809], [6.944, 7.476, 2.923]], "O": [[1.916, 4.343, 9.429], [10.093, 6.326, 4.22], [10.248, 7.43, 10.194], [0.86, 5.651, 7.54], [9.419, 2.457, 1.31], [5.802, 7.58, 6.651], [8.776, 0.509, 3.609], [4.273, 5.983, 4.557], [9.031, 5.812, 1.664], [4.998, 8.194, 3.093], [0.772, 1.564, 9.877], [7.295, 7.878, 0.824], [7.666, 7.756, 9.354], [1.552, 9.844, 10.377], [9.151, 6.258, 6.658], [10.825, 8.231, 1.838], [6.262, 5.389, 2.008], [5.377, 3.719, 5.812], [6.645, 2.332, 1.135], [3.952, 3.461, 2.795], [3.399, 2.617, 8.089], [6.343, 10.326, 2.073], [9.003, 2.025, 8.817], [8.54, 8.745, 3.459], [6.319, 2.171, 8.652], [5.105, 6.99, 10.339], [1.379, 2.816, 3.226], [8.241, 3.654, 6.461], [2.61, 8.333, 2.004], [8.718, 8.831, 6.607], [1.833, 7.171, 9.577], [10.015, 3.533, 4.468], [7.231, 4.805, 10.567], [9.503, 5.045, 9.568], [6.824, 0.033, 10.483], [6.972, 6.013, 4.654], [2.408, 3.531, 5.431], [0.886, 0.138, 2.116], [0.43, 8.316, 7.576], [3.75, 0.934, 10.393], [3.497, 5.572, 1.027], [3.578, 9.397, 4.913], [10.948, 9.498, 4.655], [1.285, 10.774, 7.778], [7.297, 0.799, 6.383], [4.875, 1.204, 4.649], [9.65, 10.779, 0.933], [1.751, 5.958, 3.18], [4.18, 9.364, 10.701], [7.556, 3.54, 3.698], [3.672, 0.394, 2.517], [3.428, 8.699, 7.77], [3.566, 5.679, 7.39], [9.658, 10.458, 8.8], [6.254, 9.623, 8.367], [1.839, 7.629, 5.507], [0.697, 5.315, 0.834], [6.746, 5.491, 7.791], [6.186, 9.677, 5.083], [4.202, 0.158, 7.281], [10.185, 1.132, 6.03], [0.566, 2.914, 7.254], [1.868, 2.695, 0.857], [4.534, 3.452, 10.592], [1.844, 0.937, 4.986]], "Sn": [[2.17, 7.19, 7.492], [0.074, 1.478, 0.852], [5.026, 9.415, 6.69], [5.049, 10.279, 3.55], [2.656, 2.61, 9.997], [5.318, 5.199, 0.224], [3.17, 1.908, 3.831], [2.219, 4.324, 2.038], [0.593, 2.54, 5.174], [2.225, 4.076, 7.34], [0.428, 5.649, 9.699], [5.643, 1.736, 10.501], [7.647, 7.34, 7.432], [10.864, 6.378, 2.391]]}}, "structure_relaxed_by_dft": {"cubic_cell_side_angstrom": 10.956, "positions_angstrom": {"Hf": [[0.021, 9.11, 9.325], [10.683, 1.243, 8.043], [8.484, 6.532, 10.74], [6.151, 8.903, 10.395], [10.194, 9.81, 2.742], [8.712, 5.0, 5.081], [5.285, 5.624, 6.327], [3.17, 7.462, 3.827]], "In": [[5.573, 4.328, 3.718], [7.676, 0.328, 8.448], [2.586, 10.258, 1.197], [3.074, 10.433, 8.962], [8.439, 2.061, 5.072], [7.98, 3.843, 8.522], [8.189, 10.093, 5.113], [8.016, 3.926, 1.634], [3.154, 7.47, 0.167], [10.448, 7.711, 5.74], [5.208, 1.875, 6.734], [7.855, 0.655, 1.573], [1.681, 10.011, 5.823], [6.94, 7.465, 2.925]], "O": [[1.924, 4.355, 9.418], [10.086, 6.316, 4.216], [10.232, 7.424, 10.171], [0.853, 5.649, 7.524], [9.425, 2.469, 1.298], [5.795, 7.577, 6.659], [8.779, 0.506, 3.593], [4.27, 5.974, 4.547], [9.017, 5.818, 1.672], [4.991, 8.187, 3.082], [0.772, 1.583, 9.853], [7.284, 7.876, 0.826], [7.645, 7.748, 9.343], [1.533, 9.856, 10.386], [9.149, 6.241, 6.659], [10.815, 8.226, 1.831], [6.254, 5.384, 2.007], [5.378, 3.711, 5.806], [6.642, 2.337, 1.137], [3.948, 3.445, 2.785], [3.404, 2.625, 8.07], [6.336, 10.331, 2.076], [8.996, 2.017, 8.817], [8.536, 8.732, 3.462], [6.313, 2.162, 8.648], [5.089, 6.99, 10.326], [1.364, 2.806, 3.216], [8.246, 3.643, 6.465], [2.598, 8.32, 2.012], [8.709, 8.81, 6.604], [1.817, 7.185, 9.562], [10.016, 3.529, 4.465], [7.228, 4.805, 10.555], [9.499, 5.032, 9.571], [6.815, 0.031, 10.486], [6.958, 6.001, 4.676], [2.417, 3.517, 5.413], [0.881, 0.151, 2.129], [0.431, 8.316, 7.557], [3.748, 0.943, 10.387], [3.493, 5.565, 1.034], [3.575, 9.375, 4.912], [10.94, 9.496, 4.647], [1.279, 10.758, 7.794], [7.289, 0.793, 6.378], [4.872, 1.203, 4.647], [9.653, 10.767, 0.918], [1.746, 5.941, 3.186], [4.169, 9.36, 10.693], [7.554, 3.542, 3.699], [3.664, 0.394, 2.517], [3.415, 8.695, 7.753], [3.56, 5.678, 7.361], [9.65, 10.445, 8.784], [6.229, 9.628, 8.371], [1.837, 7.613, 5.488], [0.697, 5.311, 0.829], [6.739, 5.477, 7.791], [6.185, 9.672, 5.081], [4.188, 0.162, 7.275], [10.173, 1.125, 6.022], [0.572, 2.91, 7.241], [1.872, 2.692, 0.851], [4.538, 3.459, 10.566], [1.844, 0.921, 4.987]], "Sn": [[2.167, 7.183, 7.475], [0.082, 1.478, 0.84], [5.02, 9.412, 6.685], [5.043, 10.268, 3.55], [2.661, 2.621, 9.978], [5.314, 5.202, 0.223], [3.164, 1.901, 3.83], [2.216, 4.316, 2.04], [0.595, 2.525, 5.169], [2.224, 4.078, 7.317], [0.429, 5.647, 9.689], [5.637, 1.735, 10.496], [7.645, 7.319, 7.424], [10.856, 6.376, 2.386]]}}, "run_times": ["melt and quench on the learned potential PET-MAD-S 1.6 (with VASP's single points, to correct its pressure), 6 runs (96 to 104 atoms): 2,001 to 3,637 s each on 16 vCPUs (AMD EPYC, Intel Xeon).", "r²SCAN+rVV10 relaxation in VASP, 6 runs (96 to 104 atoms): 350 to 2,874 s each on 16 vCPUs (AMD EPYC, Intel Xeon).", "r²SCAN response to a field in VASP, 4 runs (101 to 104 atoms): 872 to 1,629 s each on 16 vCPUs (AMD EPYC, Intel Xeon).", "r²SCAN+rVV10 force constants in VASP, 4 runs (101 to 104 atoms): 533 to 1,582 s each on 16 vCPUs (AMD EPYC, Intel Xeon).", "r²SCAN+rVV10 elastic constants in VASP, 6 runs (96 to 104 atoms): 980 to 1,767 s each on 16 vCPUs (AMD EPYC, Intel Xeon).", "HSE06 levels in VASP, 4 runs (101 to 104 atoms): 124 to 444 s each on 16 vCPUs (AMD EPYC, Intel Xeon).", "r²SCAN optical spectrum in VASP, 4 runs (101 to 104 atoms): 1,264 to 2,322 s each on 16 vCPUs (AMD EPYC)."]}